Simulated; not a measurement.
{"property": "adsorption energy", "adsorbate": "pyridine", "adsorbate_name": "pyridine", "adsorbate_formula": "C5H5N", "surface": "bare amorphous Al₂O₃", "series": ["Adsorption of pyridine on bare Al₂O₃, changing its form and face", "Adsorption of pyridine on amorphous Al₂O₃, changing how the surface is ended"], "definition": "The energy of the slab with one adsorbate, less those of the relaxed clean slab and the free adsorbate, so that a negative one means binding. It has no zero-point, thermal or spin–orbit term.", "method": "Plane-wave PAW DFT, with a dipole correction and Gaussian smearing of 0.01 eV, extrapolated to none. r²SCAN+rVV10 relaxed the slabs at a cutoff of 570 eV with the Γ point. rev-vdW-DF2, RPBE-D3, HSE06-D3 and ωB97M-V are self-consistent single points on those structures, at 510 eV (570 for ωB97M-V). D3 is the dftd3 library's, with zero damping for RPBE and Becke–Johnson damping for HSE06. The free adsorbate is in a box, at Γ, relaxed from a conformer that the learned potential OrbMol chose. The DFT code's cutoffs are the middle of a smooth edge, and its single points have its search for lower electronic states. The slab's runs have no spin, and that with the adsorbate was tested for a magnetic state.", "slab": "The slab was cut from a glass that the learned potential PET-MAD-S 1.6 quenched from the melt, and that r²SCAN+rVV10 relaxed to zero stress. Its lower part is held, and carries three split water molecules. That potential placed the water, and annealed the slab, and r²SCAN+rVV10 then chose among several forms. Its cell has 36 Al, 57 O and 6 H, and one adsorbate on one side, which is 0.90 per nm².", "search": "The learned potential PET-MAD with D3 and another learned potential proposed poses from 240 starts and 64 further moves. DFT took a few steps in 10 trials, and went on to relax 4. The search was for the whole molecule, and didn't look for its reactions, whose products may lie much lower. Starts were put in contact, so a barrier may lie between the gas and a structure here.", "known_errors": "Against 25 measured energies of small molecules on bare MgO, TiO₂ and ZnO, r²SCAN+rVV10 passed our check. It missed them by 0.12 eV on average (20% of their mean), always binding too strongly, and changes between like cases by 0.08 eV (23%). The other methods' errors in the energies were 9% in rev-vdW-DF2, 17% in RPBE-D3, 24% in HSE06-D3 and 19% in ωB97M-V. None of those faces was a glass, so this case counts as unchecked. In 76 adsorptions of molecules on silicon and, less often, its oxide and nitride, mostly weak ones, the mean differences from our values corrected to CCSD(T) were 8% (0.05 eV) for r²SCAN+rVV10, 10% for rev-vdW-DF2, 12% for ωB97M-V, 15% for RPBE-D3 and 17% for HSE06-D3. In 70 random cases, two searches that were at least as thorough as this one differed by over 0.05 eV in five (by up to 1.2 eV, or about 50%), and in a sixth only one of them found a minimum with the molecule whole. So a lower structure is missed in a few per cent or more. In 25 cases, 1.3 to 2 times the area moved the energy by 0.02 eV on average (1%), and 0.19 at most. In 27 cases on nine crystalline faces, a slab half as thick again moved it by 0.01 eV on average (1%) and 0.08 at most, but on rutile TiO₂(110) the thickness moved it by up to 0.3 eV (12%). ", "notes": ["This is one patch of 1.1 nm² of one glass, whose sites differ from each other and from other patches'."], "adsorption_energy_eV": {"r²SCAN+rVV10": -1.82, "rev-vdW-DF2": -1.64, "RPBE-D3": -1.5, "HSE06-D3": -1.87, "ωB97M-V": -1.83}, "agreement": "The 5 functionals agree on the sign. They span 0.37 eV, or 20% of r²SCAN+rVV10's value.", "in_r²SCAN+rVV10": {"geometry": {"about": "A bond here is a distance within 0.4 Å of the sum of two covalent radii, or 0.3 Å with H.", "binding": "Its N is bonded to 1 Al of the surface. Within the slab 1 Al–O bond opened and 2 Al–O bonds formed.", "bonds_to_the_surface": {"adsorbate N (which had bonds to 2 C) to surface Al (which had bonds to 4 O)": {"ang": [2.0], "bond_index_ICOBI": [0.46]}}, "height_of_its_lowest_N_over_the_outermost_O_ang": 0.58, "its_most_changed_bonds_free_and_adsorbed_ang": {"C–N": [[1.334, 1.348], [1.334, 1.345]]}, "angles_free_and_adsorbed_deg": {"at its bonded N": [[117.1], [118.5]]}, "largest_move_in_the_slab_but_for_H_ang": {"O": 0.83}, "shortest_distance_to_its_periodic_images_ang": 6.89}, "parts_of_the_energy_eV": {"straining_the_slab": 0.88, "straining_the_adsorbate": 0.03, "joining_the_two_in_those_shapes": -2.73}, "rVV10's_term_within_the_whole_eV": -0.33, "bader_charges_e": {"net_on_the_adsorbate's_atoms": 0.03, "at_its_closest_bonds_before_and_after": {"adsorbate N (which had bonds to 2 C)": [-1.24, -1.48], "surface Al (which had bonds to 4 O)": [2.56, 2.58]}}, "dipole_of_the_free_adsorbate_debye": 2.27, "shift_of_the_vacuum_level_on_adsorption_eV": -1.66, "other_relaxed_structures": [{"binding": "Its N is bonded to 1 Al of the surface.", "closest_bonds": ["adsorbate N (which had bonds to 2 C) to surface Al (which had bonds to 3 O), 1.99 Å"], "energy_from_the_same_zero_eV": -1.82}], "structure": {"about": "In Å, from the slab's nearest atom, with z along the outward normal.", "cell_ang": [[10.363, 0.0, 0.0], [-0.074, 10.699, 0.0], [0.0, 0.0, 31.0]], "adsorbate": ["C -2.38 -0.01 4.12", "C -2.37 -1.14 3.32", "C -1.59 -1.13 2.18", "N -0.88 -0.06 1.79", "C -0.88 1.03 2.59", "C -1.61 1.08 3.76", "H -2.99 0.02 5.02", "H -2.95 -2.02 3.56", "H -1.55 -2.01 1.54", "H -0.28 1.87 2.26", "H -1.58 1.98 4.35"], "nearest_atoms_of_the_slab": ["Al 0.00 0.00 0.00", "O 0.00 1.77 -0.09", "O -2.27 -3.43 -0.30", "O 0.08 4.05 1.21", "O 0.36 -1.74 -0.12", "Al -0.79 -2.77 -0.88", "Al -1.04 3.20 0.10", "O -3.78 -0.85 -0.31", "Al -3.82 -2.64 -0.53", "O -1.24 -0.01 -1.42", "O -2.62 2.05 0.01", "Al -2.86 0.60 -1.01", "Al 1.63 4.35 0.66", "O 1.77 0.19 -0.53", "Al 1.48 1.82 -1.04", "O 2.41 2.97 -0.10", "O -0.01 -4.30 -1.09", "O -0.62 3.90 -1.54"]}}, "orbital_levels_from_the_vacuum_eV": {"about": "A thin slab's edges differ from a thick crystal's, and may be those of either face. An empty level within 1.2 eV of the vacuum is left out.", "r²SCAN+rVV10": {"clean_slab_over_the_whole_zone": {"highest_filled": -7.2, "lowest_empty": -2.87}, "free_adsorbate": {"highest_filled": -6.22, "lowest_empty": -1.66}, "with_the_adsorbate_on_the_mesh": {"highest_filled": -5.61, "lowest_empty": -2.62, "shares_of_those_on_the_adsorbate": [0.0, 0.97]}}, "HSE06": {"clean_slab_over_the_whole_zone": {"highest_filled": -8.03, "lowest_empty": -2.64}, "free_adsorbate": {"highest_filled": -7.09, "lowest_empty": -1.31}, "with_the_adsorbate_on_the_mesh": {"highest_filled": -6.44, "lowest_empty": -2.23, "shares_of_those_on_the_adsorbate": [0.0, 0.97]}}}, "runs_below": "They are those on the slab with its adsorbate, and any that ran out of memory. The references' had like inputs, and are left out with their warnings. The first steps were stopped after six on purpose, which the DFT code can call a failure.", "run_times": ["relaxations with a learned potential, and not DFT (110 atoms): 56 s on one shared H100.", "search for poses with the learned potential PET-MAD-S 1.6.0 and D3 (110 atoms): 2,201 s on 16 vCPUs (AMD EPYC).", "r²SCAN+rVV10 first steps from several poses in the DFT code, 3 runs (110 atoms): 201 to 299 s each on 8 vCPUs (AMD EPYC, Intel Xeon).", "r²SCAN+rVV10 relaxation, 4 runs (110 atoms): 73 to 521 s each on 8 vCPUs (AMD EPYC, Intel Xeon).", "r²SCAN+rVV10 single point, 2 runs (110 atoms): 174 to 291 s each on 8 vCPUs (AMD EPYC, Intel Xeon).", "rev-vdW-DF2 and RPBE single points (110 atoms): 42 s on 8 vCPUs (Intel Xeon).", "HSE06 single point (110 atoms): 363 s on 8 vCPUs (Intel Xeon).", "ωB97M-V single point (110 atoms): 1,125 s on 8 vCPUs (Intel Xeon)."]}